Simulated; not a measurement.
{"formula": "Ca3ZrSi2O9", "space_group": "P2_1/c", "property": "point defect", "of": {"defect": "Ca vacancy", "site": ["Ca", "4e", 0.3646, 0.0788, 0.3871]}, "method": {"name": "HSE06 supercell at one k-point, with the atoms held where r²SCAN left them after a search in PBEsol, and corrected for its size", "program": "VASP 6.6.1, with our DFT code for the band gap and the permittivities, and pydefect 0.10.1 for the correction", "known_error": "This sort of defect wasn't checked systematically, but donors' levels deeper than 0.1 eV were 0.3 eV from measured ones on average, and anion vacancies' 0.5 eV; it binds localised holes less deeply than our study in r²SCAN, by up to 2 eV in the widest gaps."}, "notes": ["Each charge's spin was chosen at a k-point that splits degenerate levels, and in PBEsol unless another came close there, so a higher one may be the true one. Only the nearest neighbours are listed, so longer bonds may be left out.", "The remaining notes are on the crystal's structure and ground state.", "The gap in r²SCAN is typically 20 to 30% too narrow, by our tests."], "caution": "Some of these results are doubtful; see the notes after them.", "values": {"host_band_gap_eV": 6.33, "stable_charges": null, "transition_levels": [{"charges": "+3/+2", "above_valence_band_eV": 0.2, "below_conduction_band_eV": 6.13}, {"charges": "+2/+1", "above_valence_band_eV": 1.0, "below_conduction_band_eV": 5.34}, {"charges": "+1/0", "above_valence_band_eV": null, "below_conduction_band_eV": null}, {"charges": "0/-2", "above_valence_band_eV": null, "below_conduction_band_eV": null}]}, "structure": {"cell": {"a": 7.374, "b": 10.181, "c": 10.425, "beta": 91.09}, "sites": [["Ca", "4e", 0.1183, 0.1721, 0.0883], ["Ca", "4e", 0.3646, 0.0788, 0.3871], ["Ca", "4e", 0.3732, 0.6955, 0.4003], ["Zr", "4e", 0.1228, 0.5643, 0.1149], ["Si", "4e", 0.1674, 0.6234, 0.6833], ["Si", "4e", 0.4017, 0.1352, 0.809], ["O", "4e", 0.0856, 0.0047, 0.2532], ["O", "4e", 0.095, 0.111, 0.511], ["O", "4e", 0.1063, 0.7363, 0.2436], ["O", "4e", 0.1418, 0.6191, 0.5308], ["O", "4e", 0.3061, 0.5002, 0.2631], ["O", "4e", 0.3425, 0.6083, 0.0154], ["O", "4e", 0.3557, 0.235, 0.2246], ["O", "4e", 0.3792, 0.1679, 0.9585], ["O", "4e", 0.3834, 0.6063, 0.7265]], "relaxed_in": "r²SCAN", "starting_structure": "a measured one from the Crystallography Open Database"}, "ground_state": {"method": "r²SCAN", "program": "our DFT code", "energy_above_hull_meV_per_atom": 0, "magnetic_order": "none"}, "notes_on_the_results": {"notes": ["Charges from +4 to −2 were calculated, in a supercell of 120 atoms whose images lie 12.6 Å apart. There, at one mean-value k-point, away from Γ, VASP relaxed 56 defect structures with PBEsol, and then, with r²SCAN, the best at each charge that the defect held. A relaxation stops, often at its first step in the second functional, once it is predicted to gain under 4 meV more in the first or 8 meV in the second, and that gain is counted. One that runs out of steps may have up to 50 meV left. The size correction (after Kumagai and Oba) uses a static permittivity of 10.1 to 12.6 by axis. Of three sites it is on the one that is lowest at a charge of −2, by 0.45 and 0.99 eV in PBEsol. Its other charges were started only there, and on another site its levels may differ.", "VASP then ran HSE06 on seven of the defect's structures and on the perfect cell, with the atoms held. Those are the states that were stable in r²SCAN or might become so, and the hybrid hasn't tested any other charge. The valence-band top is the perfect cell's highest level, moved by r²SCAN's step from its k-point to the true top, and the gap of 6.3 eV is HSE06's by our DFT code.", "The study in r²SCAN has these doubts. The closed shell at a charge of 0 came out unstable beside a stable open one, from whose structure it wasn't started. So a lower form or spin of it may have been missed, and its energy and levels aren't settled. By this method a hole also traps itself in the perfect crystal, by 0.93 eV, so no more than the rest of its depth binds it to the defect. The hybrid ran only on its structures, so a level beside a charge of 0 isn't settled here either.", "As the Fermi level rises through the gap, the defect's charge seems to go from +3 to +2, then +1, then 0, then −2. (+3/+2) lies 0.20 eV above the valence-band top and 6.13 eV below the conduction-band bottom. (+2/+1) lies 1.00 eV above the valence-band top and 5.34 eV below the conduction-band bottom. (+1/0) isn't settled, and came out 1.41 eV above the valence-band top and 4.92 eV below the conduction-band bottom. (0/−2) isn't settled, and came out 1.47 eV above the valence-band top and 4.86 eV below the conduction-band bottom. It takes more than one electron at once (negative U), and there the charge −1 lies 0.49 eV higher.", "Counting from the valence-band top, the study from r²SCAN's energies, in the same gap, has (+4/+3) at 0.04 eV; (+3/+2) at 0.08 eV; (+2/+1) at 1.03 eV; (+1/−1) unsettled at 1.15 eV; (−1/−2) at 1.86 eV. That study's energy at a charge of −1 isn't plain r²SCAN's, whose self-interaction tends to spread a carrier. The trapped hole's energy is taken from its orbital, as calculated in the same structure without that carrier. Not all of that study's levels are settled.", "At a charge of −2, its 7 nearest O (at first 2.32 to 2.69 Å away) move by up to 0.4 Å outwards. At a charge of 0, one O atom nearby moves 2.9 Å, into the empty site, and then has 1 O at 1.50 Å. At a charge of +1, with one unpaired electron and 95% of the atoms' spin on two O, one O atom nearby moves 2.9 Å, into the empty site, and then has 1 O at 1.34 Å. At a charge of +2, with two unpaired electrons and 93% of the atoms' spin on two O, one O atom nearby moves 1.6 Å towards the site, and then has 1 O at 1.25 Å, while 3 other O atoms move 0.8 to 1.0 Å towards the site. At a charge of +3, with one unpaired electron and 74% of the atoms' spin on two O, one O atom nearby moves 2.5 Å, into the empty site, and then has 2 O at 1.38 Å.", "At a charge of +2, HSE06 leaves a force of 2.5 eV/Å, net of any in the perfect cell, on an atom, so that state might gain up to some tenths of an eV by relaxing. With self-interaction taken out, the study in r²SCAN traps a hole 1.86 eV from the valence-band top, at a charge of −1. Methods can differ by half an eV or more on such a carrier, even on one structure.", "At a charge of +3 at least one starting structure didn't settle, or rearranged the whole cell, and is left out. At a charge of 0 or above, the vacancy's holes can bond the anions around it in many ways. So further starting structures brought those anions together, or moved one towards the empty site. The most promising new structures, if any, were also relaxed in r²SCAN, and count where it finds them clearly lower. A still lower one isn't ruled out. That near the valence-band top, and at so high a charge, (+3/+2) may not lie in the gap at all, given the error of the correction for the cell's size.", "In the study in r²SCAN, the last hole at a charge of +3 and +2 is bound hardly more deeply, if at all, than one that traps itself in the perfect crystal, which gains 0.93 eV with its self-interaction avoided. So it may belong or pass to the host, and those charges may not be stable. HSE06 often makes so wide a gap too narrow, by a few tenths of an eV or, in the widest, by over 2 eV, so levels may lie further from one edge or both than is given, and one just inside the true gap may be missed."]}, "run_times": {"this_property": ["Our DFT code, r²SCAN single point (60 atoms, 12 k-points): 11 s on 16 vCPUs (AMD EPYC).", "Our DFT code, HSE06 single point with band energies (60 atoms, 12 k-points, bands at 4 k-points): 5.7 min on 32 vCPUs (AMD EPYC).", "Our DFT code, r²SCAN single point with band energies (60 atoms, 36 k-points, bands at 4 k-points): 20 s on 16 vCPUs (AMD EPYC).", "Our DFT code, r²SCAN DFPT Γ-point phonons, permittivity and Born charges with their ground state (60 atoms, 12 k-points, further k-points of its own for the field's response): 5.7 min on 16 vCPUs (AMD EPYC).", "pydefect, finite-size charge corrections, 59 runs: 2 to 4 s each on 4 vCPUs, summing to 2.5 min.", "Its runs, timed or not, include those on the perfect crystal, and the semilocal search for the defect's structures."]}}